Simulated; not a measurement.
{"formula": "CaPd2Zn2", "space_group": "I4/mmm", "property": "orbital make-up of the electronic states", "method": {"name": "r²SCAN, with Löwdin's projections of the states", "program": "our DFT code", "known_error": "In our tests on 61 crystals, our DFT code and VASP agreed within 0.05 eV on a centre and 1 point on a share nine times in ten, but another choice of orbitals often changes a share by 10 to 60% of itself, and typically moves a centre by 0.1 eV, or by 0.3 for an early metal's d and 0.7 for a metal's p."}, "notes": ["Our DFT code projects the states on free atoms' orbitals, made orthogonal by Löwdin's method, and our own script averages over energy, so counts and shares are approximate.", "A shell's centre is the mean energy of the middle 80% of its filled states, over all its element's atoms, and its marks are the means around their 10% and 90% points. Its count includes its share of the bonds, so a formally empty shell has one too.", "In our tests against measurement (in arXiv:1505.05245 and arXiv:2007.11150), r²SCAN put the d states of Zn and Cd 1.6 to 3.2 eV too high.", "Energies are from the Fermi level, and states are counted down to −12 eV, or −17 for Zn 3d. A shell may have gaps between its marks, so its centre is a mean and needn't be a level. Weight in a distant band can pull a mark far out, and the centre too.", "Densities of states are of both spins, and are converged to about 5%, except beside narrow peaks and in dips. Those at the Fermi level are averaged over about 0.1 eV, so beside a steep edge they take in its tail.", "The empty d shell of Ca is projected on for the shares, and not for the counts.", "The d shell of Ca is wide enough to take in part of the neighbours' states, so its weight at the Fermi level can be too high."], "caution": "Some of these results are doubtful; see the notes after them.", "values": {"filled_shells": {"Pd 4d": {"electrons_per_atom": 9.6, "centre_eV": -3.14, "lower_mark_eV": -4.8, "upper_mark_eV": -2.1}, "Zn 3d": {"electrons_per_atom": 10.0, "centre_eV": -7.46, "lower_mark_eV": -7.8, "upper_mark_eV": -7.0}}, "states_at_the_fermi_level_per_eV_per_atom": 0.4, "mean_states_per_eV_per_atom_in_ranges_from_the_fermi_level": {"−1.5 to 0 eV": 0.29, "−0.3 to 0 eV": 0.27, "0 to 0.3 eV": 0.47, "0 to 1.5 eV": 0.49}, "shares_at_the_fermi_level_percent": {"Ca 3d": 23, "Pd 4d": 16, "Zn 3d": 1, "the rest": 60}, "states_at_the_fermi_level_per_eV_per_atom_of_its_element": {"Ca 3d": 0.46, "Pd 4d": 0.16, "Zn 3d": 0.009}}, "structure": {"cell": {"a": 4.219, "c": 10.285}, "sites": [["Ca", "2a", 0, 0, 0], ["Pd", "4d", 0, 0.5, 0.25], ["Zn", "4e", 0, 0, 0.3808]], "relaxed_in": "r²SCAN", "starting_structure": "a calculated one from the Alexandria database"}, "ground_state": {"method": "r²SCAN", "program": "our DFT code", "energy_above_hull_meV_per_atom": 62, "magnetic_order": "none"}, "notes_on_the_results": {"notes": ["Within 1.5 eV of the Fermi level the density of states, per eV and atom and averaged over about 0.1 eV, is highest (0.53) at +1.10 eV. Within 1.5 eV of the Fermi level it is lowest (0.19) at −0.30 eV.", "The rest of the states lies in shells that aren't named, such as most elements' outer s, or in no orbital, as between the atoms. At the Fermi level it is so large that the named shells are a poor description. Most metals' empty p shells aren't projected on, so their neighbours' counts and shares take in part of that weight."]}, "run_times": {"this_property": ["Our DFT code, r²SCAN single point with density of states, 2 runs (5 atoms, 9×9×9 k-mesh, 17×17×17 k-mesh for the density of states): 38 to 56 s each on 4 vCPUs (Intel Xeon).", "Of these, the runs added for the analysis of the shells (methods run: r²SCAN) used 3.7 vCPU-minutes.", "Of these, the runs added for the analysis of the Fermi level (methods run: r²SCAN) used 2.5 vCPU-minutes.", "A calculation may also rest on runs that weren't added for it."]}}